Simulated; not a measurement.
{"property": "binding of a point defect to a dislocation", "host": "Si", "host_structure": "diamond-cubic", "dislocation": "Frank partial of vacancy type", "burgers_vector": "1/3⟨111⟩, 3.14 Å long", "line": "⟨110⟩", "fault_plane": "{111}", "form": "5/7 ring, with every atom fourfold (rings as seen along the line), which in r²SCAN lies 0.07 eV/Å above the lowest form found", "defect": "Pb in place of Si", "series": ["Substitutes for Si, and its vacancy, at the Frank partial of vacancy type in Si, by defect", "Pb in place of Si at the dislocations of Si, by dislocation", "Substitutional Pb at the Frank partial of vacancy type in diamond-cubic elements, by host"], "definition": "The defect's energy in the perfect crystal less that at its best place found at the core, each over the same cell without it, so that a positive value means attraction. The defect is defined by the atoms added and removed, and may take any shape. The main value has the Fermi level at the middle of each method's own gap, and on each side the charge that HSE06 makes stable there, among those found. The cores' own bands keep their filling.", "cell": "A periodic cell of 616 atoms, 15.4 Å long along the line, has two straight dislocations of opposite sign, joined by a ribbon of intrinsic stacking fault. Each lies 16 Å from the nearest other, and the cell was strained to cancel its mean stress, except along the line. One dislocation takes the defect.", "method": "Plane-wave PAW DFT in our DFT code, at 0 K, with no vibrations or spin–orbit coupling. Every run has a cutoff of 330 eV (the middle of its fade, and below the program's default for many elements) and Gaussian smearing of 0.01 eV. r²SCAN relaxed the structures, at its own lattice. The values in HSE06 and a dielectric-dependent r²SCAN hybrid (8.5% exact exchange, which is 1/ε∞ in r²SCAN) are single points on those. Each supercell's energy follows our DFT code's search for lower electronic states, magnetic ones included. The reference is a perfect supercell of 576 atoms with the same length along the line. Forces are under 0.02 eV/Å, at the k-point (¼, ¼, ¼). Charged cells have Kumagai and Oba's correction, with r²SCAN's static permittivity (a mean of 11.7), and the two cells are aligned by the potential at the atoms farthest from the cores. A charge counts only where our own test finds its carriers bound to the defect, and not spread through the cell or along a core. A carrier that only a hybrid's own relaxation would trap is missed.", "search": "At the core the learned potential PET-MAD made 65 relaxations, from unlike sites and from random leaps. At each charge of the main search another learned potential relaxed 45 starts. DFT relaxed 12 structures: the lowest of those and some sites picked for their strain or bonding, and at other charges its own lowest and some with a bond opened. The perfect crystal was searched likewise, with 3 in DFT.", "known_errors": "This kind of calculation missed its small check against measurements. In Si, r²SCAN binds neutral O 44% and neutral B 90% more strongly than measured, and neutral Au 53% more weakly, though measurements average over sites. A weaker check of sites, mostly against images of nitride alloys, passed with 9 of 10: in eight cases in GaN, AlN and diamond (four from one experiment) r²SCAN puts the solute on the observed side of the core, as its size alone would, and in GaN it picks the dislocation that gathers more Al, but not the one that gathers more Mg. Binding energies in other hosts, and the charge levels, are unchecked. In 15 repeats, a cell with 1.8 times the atoms changed r²SCAN's binding by 0.025 eV (3%) on average, and by up to 0.08 eV (20%) for a charged dopant in GaAs. In 5, a longer line changed it by 0.016 eV (1%) on average. In 29 random cases, two searches from different seeds, one twice as wide and neither with exchanges of atoms, gave main values within 0.05 eV in 25. For a vacancy and an interstitial in SiC they differed by 0.6 and 0.7 eV (19 and 66%). In 6 cases the energy at some charge differed by over 0.1 eV, so the other charges and the levels are less sure. On 67 bindings in 14 semiconductors, r²SCAN in VASP differed by 0.024 eV (2%) on average, and at most by 0.18 eV (43%), for Cu in InP. That leaves out five in which VASP ended in another spin state, and those in which it gave no value. In 58 tests of r²SCAN, PBEsol and RPBE on small cells, these settings gave forces within 0.5% of those at 600 eV with the default cores.", "charge": {"at_the_core": 0, "in_the_perfect_crystal": 0}, "binding_energy_eV": {"r²SCAN": 0.88, "HSE06": 0.87, "dielectric-dependent r²SCAN hybrid": 0.88}, "agreement": "All find attraction. They span 0.01 eV, or 1% of their mean size.", "by_charge": {"+2": {"r²SCAN at the core": "leaves holes in a band", "r²SCAN in the perfect crystal": "leaves holes in a band"}, "0": {"r²SCAN at the core": "4 Si at 2.63–2.74 Å, 0.0 μB", "r²SCAN in the perfect crystal": "4 Si at 2.58 Å, 0.0 μB", "binding_eV": {"r²SCAN": 0.88, "HSE06": 0.87}}, "−2": {"r²SCAN at the core": "leaves electrons in a band", "r²SCAN in the perfect crystal": "leaves electrons in a band"}}, "charge_levels": {"about": "Transitions between the charges that count, in eV above the perfect crystal's valence edge, so with no shallow, hydrogen-like ones. HSE06 has only the charges that r²SCAN makes stable, or nearly so, in or near its gap, at the core or in the crystal. The core's are given only within the window in which the clean core stays neutral, as judged by the clean array's bands and by opening a bond to trap two carriers.", "r²SCAN": {"crystal's_gap": 0.77, "in_the_perfect_crystal": "none found", "window": [0.15, 0.54], "at_the_core": "none found", "binding_eV_with_the_Fermi_level_at_the_window's_ends": [0.88, 0.88]}, "HSE06": {"crystal's_gap": 1.15, "in_the_perfect_crystal": "none found", "window": [0.17, 0.92], "at_the_core": "none found", "binding_eV_with_the_Fermi_level_at_the_window's_ends": [0.87, 0.87]}}, "by_place": {"about": "r²SCAN's binding at each unlike place that it relaxed, with the charge 0 there and in the perfect crystal.", "columns": ["x from the core's middle (Å)", "y", "the clean site's volume (% over the crystal's)", "nearest atoms", "binding (eV)"], "rows": [[2.6, 2.5, 9.8, "4 Si at 2.63–2.74 Å", 0.88], [2.8, 0.2, 4.9, "5 Si at 2.63–3.25 Å", 0.77], [1.8, -1.0, 5.8, "4 Si at 2.63–2.69 Å", 0.65], [-0.2, -0.1, -3.4, "5 Si at 2.57–3.17 Å", 0.12], [-7.3, 10.8, 0.2, "4 Si at 2.57–2.60 Å", 0.03, "between the dislocations"], [-3.2, 1.0, -10.0, "4 Si at 2.51–2.57 Å", -0.78]]}, "structures_in_r²SCAN": {"about": "Of the main states. Atoms are given in Å from the guest, with z along the line, and at the core y normal to {111}. The crystal's nearest neighbours are 2.36 Å apart. A Löwdin charge depends on its basis, and suits only a comparison of the two places.", "clean_core": {"period_ang": 3.85, "in_7.70_ang_of_line": {"rings_of_3_4_5_or_7_atoms": {"5": 4, "7": 6}, "atoms_without_their_four_usual_neighbours": {}}, "shortest_and_longest_bonds_ang": {"Si–Si": [2.26, 2.56]}, "least_and_greatest_bond_angle_deg": [85, 134]}, "at_the_core": {"ang_from_the_core's_middle": 3.6, "side": "away from the extra half-plane (stretched)", "clean_site's_Voronoi_volume_percent_over_the_crystal's": 9.8, "clean_site's_neighbours": {"Si": 4}, "electron's_potential_energy_at_the_clean_site_over_the_far_atoms'_eV": -0.42, "nearest_atoms": "4 Si at 2.63–2.74 Å", "ang_off_its_site": 0.1, "host_atoms_that_moved_over_0.3_bonds": 0, "Lowdin_charge_e": 0.08, "moment_added_to_the_cell_muB": 0.0, "atoms": ["Pb 0.00 0.00 0.00", "Si -1.05 1.24 -2.06", "Si 2.49 0.89 -0.03", "Si -1.05 1.26 2.12", "Si 0.17 -2.72 -0.35", "Si -3.31 0.87 -1.70", "Si 0.03 0.10 3.87", "Si 0.03 0.10 -3.91", "Si -3.45 -1.43 -1.36", "Si -0.88 -3.55 1.56", "Si 3.51 0.00 1.89", "Si -2.89 -2.68 0.63", "Si 3.50 0.00 -1.99", "Si 2.37 3.28 0.01", "Si -3.32 0.88 2.22", "Si 2.44 -3.30 -0.21", "Si -0.97 3.62 -1.89"]}, "in_the_perfect_crystal": {"nearest_atoms": "4 Si at 2.58 Å", "ang_off_its_site": 0.0, "host_atoms_that_moved_over_0.3_bonds": 0, "Lowdin_charge_e": 0.08, "moment_added_to_the_cell_muB": 0.0, "relaxation_volume_from_the_cell's_pressure_ang3": 14.3, "atoms": ["Pb 0.00 0.00 0.00", "Si 1.22 -0.86 2.10", "Si 1.22 -0.86 -2.10", "Si -2.43 -0.86 0.00", "Si 0.00 2.58 0.00", "Si 0.00 0.00 3.89", "Si 0.00 0.00 -3.90", "Si -3.38 0.00 1.95", "Si -2.26 -3.19 0.00", "Si -3.38 0.00 -1.95", "Si -1.13 3.19 1.95", "Si 2.26 3.19 0.00", "Si -1.13 3.19 -1.95", "Si 1.13 -3.19 1.95", "Si 3.39 0.00 1.95", "Si 1.13 -3.19 -1.96", "Si 3.39 0.00 -1.95"]}}, "run_times": ["r²SCAN relaxation of the host alone in the dipole's cell, with a search for lower electronic states, in our DFT code (616 atoms): 462 s on 32 vCPUs (AMD EPYC).", "a search of a defect's sites and shapes, with the learned potential PET-MAD, 2 runs (576 to 616 atoms): 171 to 241 s each on 16 vCPUs (AMD EPYC).", "r²SCAN relaxation of the defect in the dipole's cell, with a search for lower electronic states, in our DFT code, 12 runs (616 atoms): 29 to 49 s each on one H100.", "relaxations with a learned potential, and not DFT, 6 runs (576 to 616 atoms): 3 to 11 s each on one shared H100.", "HSE06 single point of the defect in the dipole's cell, with a search for lower electronic states, in our DFT code (616 atoms): 53 s on one H100.", "HSE06 single point of the host alone in the dipole's cell, with a search for lower electronic states, in our DFT code (616 atoms): 51 s on one H200.", "r²SCAN relaxation of carriers that the clean core traps, in the dipole's cell, with a search for lower electronic states, in our DFT code, 2 runs (616 atoms): 401 to 707 s each on 32 vCPUs (AMD EPYC).", "dielectric-dependent r²SCAN hybrid single point of the defect in the dipole's cell, with a search for lower electronic states, in our DFT code (616 atoms): 69 s on one H100.", "dielectric-dependent r²SCAN hybrid single point of the host alone in the dipole's cell, with a search for lower electronic states, in our DFT code (616 atoms): 67 s on one H200.", "r²SCAN relaxation of the host alone in the perfect supercell, with a search for lower electronic states, in our DFT code (576 atoms): 321 s on 32 vCPUs (AMD EPYC).", "r²SCAN relaxation of the defect in the perfect supercell, with a search for lower electronic states, in our DFT code, 3 runs (576 atoms): 392 to 534 s each on 32 vCPUs (AMD EPYC).", "HSE06 single point of the defect in the perfect supercell, with a search for lower electronic states, in our DFT code (576 atoms): 47 s on one H200.", "HSE06 single point of the host alone in the perfect supercell, with a search for lower electronic states, in our DFT code (576 atoms): 47 s on one H100.", "dielectric-dependent r²SCAN hybrid single point of the defect in the perfect supercell, with a search for lower electronic states, in our DFT code (576 atoms): 61 s on one H200.", "dielectric-dependent r²SCAN hybrid single point of the host alone in the perfect supercell, with a search for lower electronic states, in our DFT code (576 atoms): 56 s on one H200."]}